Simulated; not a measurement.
{"formula": "CaZn2P2", "space_group": "P-3m1", "property": "lattice thermal conductivity", "of": {"temperature_K": 600}, "method": {"name": "the phonons' Boltzmann equation with three-phonon, four-phonon and isotope scattering, and wave-like tunnelling between branches, on forces from r²SCAN", "program": "The DFT code, phono3py 4.13 and FourPhonon 1.3, with our own scripts for the force constants", "known_error": "In our test of r²SCAN near 300 K on 7 crystals with such strongly damped phonons, it was typically a factor of 1.4 from the measured value, and mostly too low."}, "notes": ["The conductivity is a mean over directions, for the perfect lattice as it is at 0 K, whether or not that survives to this temperature.", "The force constants were fitted to the forces in 114 randomly displaced supercells, with Born charges found by perturbation theory with r²SCAN.", "The strongest bonds set the cubic forces' share, which says little of a loosely held atom.", "The carriers' medians are weighted by the heat that each mode carries, and that of the free path needn't be the product of the other two. These medians follow whichever modes still carry the heat, so more scattering can raise them.", "Branches are counted from the lowest at each wavevector.", "The phonons' mesh has 2,601 wavevectors, and a listed mode's share of the heat is that of all its equivalent wavevectors together. The modes nearest Γ also stand for the longer waves that the mesh misses, so their shares, and those of the lowest frequencies, depend on the mesh.", "Tunnelling between branches is in the conductivity, and is left out of the shares of the heat and of the medians.", "The grains' walls are taken to scatter every phonon. The values by axis within one grain have the bulk crystal's tunnelling.", "Wavevectors q are in the reciprocal axes of the conventional cell.", "The remaining notes are on the crystal's structure and ground state.", "The gap in r²SCAN is typically 20 to 30% too narrow, by our tests."], "caution": "Some of these results are doubtful; see the notes after them.", "structure": {"cell": {"a": 4.013, "c": 6.812}, "sites": [["Ca", "1a", 0, 0, 0], ["Zn", "2d", "1/3", "2/3", 0.3668], ["P", "2d", "1/3", "2/3", 0.7367]], "relaxed_in": "r²SCAN", "starting_structure": "a measured one from the Crystallography Open Database"}, "values": {"conductivity_W_per_m_K": 3.0, "conductivity_by_axis_W_per_m_K": {"a": 3.4, "b": 3.4, "c": 2.3}, "isotopically_pure_conductivity_W_per_m_K": 3.0, "conductivity_in_100_nm_grains_W_per_m_K": 2.2, "conductivity_by_axis_within_one_100_nm_grain_W_per_m_K": {"a": 2.6, "b": 2.6, "c": 1.6}, "frequency_below_which_heat_is_carried_in_100_nm_grains_cm-1": {"50%": 74, "90%": 166}, "percent_of_heat_by_the_lowest_three_branches_in_100_nm_grains": 78, "lattice_thermal_diffusivity_mm2_per_s": 1.4, "isochoric_heat_capacity_MJ_per_m3_K": 2.13, "heat_carriers": {"median_free_path_nm": 22, "median_speed_km_per_s": 3.1, "median_lifetime_ps": 6.7, "percent_of_heat_capacity_that_carries_half_the_heat": 0.83}, "frequency_below_which_heat_is_carried_cm-1": {"50%": 64, "90%": 122}, "percent_of_heat_by_frequency_cm-1": {"0 to 20": 5, "20 to 40": 23, "40 to 60": 18, "60 to 80": 21, "80 to 100": 15, "100 to 120": 7, "120 to 140": 2, "140 to 160": 1, "160 to 180": 2, "180 to 200": 2, "over 200": 4}, "percent_of_heat_by_branch": {"1": 28, "2": 25, "3": 29, "4": 4, "5": 4, "6": 1, "7 to 15": 8}, "modes_that_carry_the_most_heat": [{"branch": 3, "at": "q = (1/17, 0, 0)", "equivalent_wavevectors": 6, "frequency_cm-1": 35, "speed_km_per_s": 6.1, "lifetime_ps": 21, "percent_of_heat": 4.9}, {"branch": 2, "at": "q = (1/17, 0, 0)", "equivalent_wavevectors": 6, "frequency_cm-1": 21, "speed_km_per_s": 3.7, "lifetime_ps": 43, "percent_of_heat": 3.8}, {"branch": 1, "at": "q = (1/17, 0, 0)", "equivalent_wavevectors": 6, "frequency_cm-1": 18, "speed_km_per_s": 3.2, "lifetime_ps": 41, "percent_of_heat": 2.7}, {"branch": 3, "at": "q = (0, 1/17, 1/9)", "equivalent_wavevectors": 6, "frequency_cm-1": 43, "speed_km_per_s": 5.4, "lifetime_ps": 16, "percent_of_heat": 2.5}, {"branch": 1, "at": "q = (1/17, 0, 1/9)", "equivalent_wavevectors": 6, "frequency_cm-1": 26, "speed_km_per_s": 3.2, "lifetime_ps": 42, "percent_of_heat": 2.5}, {"branch": 3, "at": "q = (0, 0, 1/9)", "equivalent_wavevectors": 2, "frequency_cm-1": 31, "speed_km_per_s": 5.6, "lifetime_ps": 34, "percent_of_heat": 2.4}, {"branch": 2, "at": "q = (1/17, 0, 1/9)", "equivalent_wavevectors": 6, "frequency_cm-1": 28, "speed_km_per_s": 3.4, "lifetime_ps": 35, "percent_of_heat": 2.4}, {"branch": 1, "at": "q = (0, 1/17, 1/9)", "equivalent_wavevectors": 6, "frequency_cm-1": 28, "speed_km_per_s": 3.4, "lifetime_ps": 29, "percent_of_heat": 1.9}], "heat_capacity_weighted_anharmonic_linewidth_percent_of_frequency": 5.2, "cubic_forces_at_classical_thermal_displacements_percent_of_harmonic": 30, "four_phonon_percent_of_heat_carrying_phonons_scattering": 13, "tunnelling_percent_of_conductivity": 6}, "ground_state": {"method": "r²SCAN", "program": "dft", "energy_above_hull_meV_per_atom": 0, "magnetic_order": "none"}, "notes_on_the_results": {"notes": ["The conductivity would be 15% higher without four-phonon scattering, and 1% lower in the relaxation-time approximation.", "Our own correction for the longest sound waves, which phono3py's mesh samples poorly, gives 11% of the conductivity.", "Tunnelling isn't calculated again for the mean values without four-phonon scattering, with one isotope of each element and in grains, but is held at 0.17 W/(m K).", "By the fitted force constants, the lowest optical mode at Γ is 92 cm⁻¹, moving the atoms mostly perpendicular to c, with 77% of its kinetic energy on Zn and 23% on P; and the lowest mode of the waves that double the cell, at A, is 58 cm⁻¹, moving the atoms mostly perpendicular to c, with 54% of its kinetic energy on Zn, 26% on P and 20% on Ca.", "At 600 K its phonons are strongly damped. Heat then also shifts their frequencies, which is left out, and can change the value by a third or more.", "A separate calculation of its harmonic spectrum, by frozen waves, found no imaginary mode at its own wavevectors."]}, "run_times": {"this_property": ["Drawing of randomly displaced supercells: 1 s on 4 vCPUs (Intel Xeon).", "r²SCAN single point, 112 runs: from 7 s (20 atoms, 2×2×2 k-mesh) to 22 s (30 atoms, 12 k-points) on 4 vCPUs (AMD EPYC), summing to 24 min.", "r²SCAN single point, 6 runs (30 atoms): from 9 s (3×3×3 k-mesh) to 23 s (36 k-points) on 16 vCPUs (AMD EPYC), summing to 85 s.", "r²SCAN DFPT permittivity and Born charges with their ground state (5 atoms, 288 k-points, further k-points of its own for the field's response): 38 s on 4 vCPUs (AMD EPYC).", "phono3py and FourPhonon, phonon Boltzmann transport with three-phonon scattering and randomly sampled four-phonon processes, after a fit of force constants to given forces (5 atoms, 2,601 three-phonon q-points): 3.2 min on 16 vCPUs (AMD EPYC).", "Together these used 2.9 vCPU-hours."]}}